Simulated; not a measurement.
{"formula": "C15H17ClN2O", "space_group": "P-1", "property": "electric field gradients and quadrupole couplings", "method": {"name": "r²SCAN+rVV10", "program": "dft", "known_error": "In our tests on 74 crystals, 83 quadrupole couplings of various elements lay typically 10% from the measured ones, and within 25% four times in five, though small ones can be far off."}, "notes": ["The gradients are for atoms at rest. Vzz is the tensor's principal value of largest size. A coupling is the size of eQVzz/h, for the isotope's tabulated quadrupole moment Q (Stone, IAEA, INDC(NDS)-0833, 2021). A site's number counts its element's sites in the structure's order.", "Our tests had no ²H, and no ¹⁴N in a molecule. Where water or a CH₃, NH₃ or NH₄ group turns, a measured coupling is an average, and can be far smaller."], "caution": "Some of these results are doubtful; see the notes after them.", "values": {"sites": {"C1": {"Vzz_1e21_V_per_m2": 1.14, "asymmetry": 0.12}, "C2": {"Vzz_1e21_V_per_m2": 3.69, "asymmetry": 0.8}, "C3": {"Vzz_1e21_V_per_m2": -0.36, "asymmetry": 0.85}, "C4": {"Vzz_1e21_V_per_m2": 2.36, "asymmetry": 0.09}, "C5": {"Vzz_1e21_V_per_m2": -2.49, "asymmetry": 0.26}, "C6": {"Vzz_1e21_V_per_m2": 2.71, "asymmetry": 0.27}, "C7": {"Vzz_1e21_V_per_m2": 2.76, "asymmetry": 0.11}, "C8": {"Vzz_1e21_V_per_m2": 3.84, "asymmetry": 0.79}, "C9": {"Vzz_1e21_V_per_m2": -2.51, "asymmetry": 0.39}, "C10": {"Vzz_1e21_V_per_m2": 1.17, "asymmetry": 0.6}, "C11": {"Vzz_1e21_V_per_m2": 2.89, "asymmetry": 0.14}, "C12": {"Vzz_1e21_V_per_m2": 2.77, "asymmetry": 0.14}, "C13": {"Vzz_1e21_V_per_m2": 2.56, "asymmetry": 0.07}, "C14": {"Vzz_1e21_V_per_m2": 2.85, "asymmetry": 0.21}, "C15": {"Vzz_1e21_V_per_m2": 3.0, "asymmetry": 0.19}, "H1": {"Vzz_1e21_V_per_m2": 2.61, "asymmetry": 0.03, "isotope": "2H", "quadrupole_coupling_size_MHz": 0.181, "highest_NQR_line_MHz": 0.137}, "H2": {"Vzz_1e21_V_per_m2": 2.83, "asymmetry": 0.05, "isotope": "2H", "quadrupole_coupling_size_MHz": 0.196, "highest_NQR_line_MHz": 0.149}, "H3": {"Vzz_1e21_V_per_m2": 2.88, "asymmetry": 0.28, "isotope": "2H", "quadrupole_coupling_size_MHz": 0.199, "highest_NQR_line_MHz": 0.163}, "H4": {"Vzz_1e21_V_per_m2": 2.85, "asymmetry": 0.1, "isotope": "2H", "quadrupole_coupling_size_MHz": 0.197, "highest_NQR_line_MHz": 0.152}, "H5": {"Vzz_1e21_V_per_m2": 2.68, "asymmetry": 0.06, "isotope": "2H", "quadrupole_coupling_size_MHz": 0.185, "highest_NQR_line_MHz": 0.141}, "H6": {"Vzz_1e21_V_per_m2": 2.76, "asymmetry": 0.03, "isotope": "2H", "quadrupole_coupling_size_MHz": 0.191, "highest_NQR_line_MHz": 0.144}, "H7": {"Vzz_1e21_V_per_m2": 2.95, "asymmetry": 0.15, "isotope": "2H", "quadrupole_coupling_size_MHz": 0.204, "highest_NQR_line_MHz": 0.161}, "H8": {"Vzz_1e21_V_per_m2": 2.89, "asymmetry": 0.08, "isotope": "2H", "quadrupole_coupling_size_MHz": 0.2, "highest_NQR_line_MHz": 0.154}, "H9": {"Vzz_1e21_V_per_m2": 2.81, "asymmetry": 0.06, "isotope": "2H", "quadrupole_coupling_size_MHz": 0.194, "highest_NQR_line_MHz": 0.149}, "H10": {"Vzz_1e21_V_per_m2": 3.61, "asymmetry": 0.13, "isotope": "2H", "quadrupole_coupling_size_MHz": 0.25, "highest_NQR_line_MHz": 0.195}, "H11": {"Vzz_1e21_V_per_m2": 3.7, "asymmetry": 0.13, "isotope": "2H", "quadrupole_coupling_size_MHz": 0.256, "highest_NQR_line_MHz": 0.2}, "H12": {"Vzz_1e21_V_per_m2": 2.81, "asymmetry": 0.24, "isotope": "2H", "quadrupole_coupling_size_MHz": 0.194, "highest_NQR_line_MHz": 0.157}, "H13": {"Vzz_1e21_V_per_m2": 2.78, "asymmetry": 0.1, "isotope": "2H", "quadrupole_coupling_size_MHz": 0.192, "highest_NQR_line_MHz": 0.149}, "H14": {"Vzz_1e21_V_per_m2": 2.72, "asymmetry": 0.06, "isotope": "2H", "quadrupole_coupling_size_MHz": 0.188, "highest_NQR_line_MHz": 0.144}, "H15": {"Vzz_1e21_V_per_m2": 2.7, "asymmetry": 0.04, "isotope": "2H", "quadrupole_coupling_size_MHz": 0.187, "highest_NQR_line_MHz": 0.142}, "H16": {"Vzz_1e21_V_per_m2": 2.9, "asymmetry": 0.05, "isotope": "2H", "quadrupole_coupling_size_MHz": 0.2, "highest_NQR_line_MHz": 0.153}, "H17": {"Vzz_1e21_V_per_m2": 2.76, "asymmetry": 0.06, "isotope": "2H", "quadrupole_coupling_size_MHz": 0.191, "highest_NQR_line_MHz": 0.146}, "O": {"Vzz_1e21_V_per_m2": -14.0, "asymmetry": 0.81, "isotope": "17O", "quadrupole_coupling_size_MHz": 8.68, "highest_NQR_line_MHz": 2.37}, "N1": {"Vzz_1e21_V_per_m2": -5.98, "asymmetry": 0.62, "isotope": "14N", "quadrupole_coupling_size_MHz": 2.96, "highest_NQR_line_MHz": 2.67}, "N2": {"Vzz_1e21_V_per_m2": -5.92, "asymmetry": 0.55, "isotope": "14N", "quadrupole_coupling_size_MHz": 2.93, "highest_NQR_line_MHz": 2.6}, "Cl": {"Vzz_1e21_V_per_m2": -1.67, "asymmetry": 0.65, "Vzz_axis": "at 75° to the line to its nearest atom, an H", "isotope": "35Cl", "quadrupole_coupling_size_MHz": 3.3, "highest_NQR_line_MHz": 1.77}}}, "structure": {"cell": {"a": 6.856, "b": 9.371, "c": 11.215, "alpha": 67.72, "beta": 82.97, "gamma": 76.04}, "sites": [["C", "2i", 0.0449, 0.0681, 0.1968], ["C", "2i", 0.1205, 0.8935, 0.2445], ["C", "2i", 0.1588, 0.8174, 0.1568], ["C", "2i", 0.1772, 0.6463, 0.5837], ["C", "2i", 0.1912, 0.6696, 0.4547], ["C", "2i", 0.2239, 0.4732, 0.8122], ["C", "2i", 0.2273, 0.4953, 0.6807], ["C", "2i", 0.2351, 0.6588, 0.1768], ["C", "2i", 0.2546, 0.5362, 0.4166], ["C", "2i", 0.2698, 0.6104, 0.0623], ["C", "2i", 0.2788, 0.3238, 0.9035], ["C", "2i", 0.2893, 0.3622, 0.6428], ["C", "2i", 0.2995, 0.3882, 0.5098], ["C", "2i", 0.3367, 0.1921, 0.8657], ["C", "2i", 0.3427, 0.2105, 0.7375], ["H", "2i", 0.1149, 0.9047, 0.7754], ["H", "2i", 0.0614, 0.1189, 0.0924], ["H", "2i", 0.1212, 0.9042, 0.4194], ["H", "2i", 0.1291, 0.7486, 0.6115], ["H", "2i", 0.1276, 0.123, 0.2387], ["H", "2i", 0.1253, 0.6007, 0.0374], ["H", "2i", 0.1334, 0.8932, 0.0572], ["H", "2i", 0.1816, 0.5762, 0.8394], ["H", "2i", 0.2804, 0.3071, 1.0046], ["H", "2i", 0.3085, 0.0753, 0.4301], ["H", "2i", 0.3171, 0.9507, 0.5692], ["H", "2i", 0.3408, 0.4324, 0.2827], ["H", "2i", 0.3479, 0.2874, 0.4797], ["H", "2i", 0.3722, 0.4957, 0.0834], ["H", "2i", 0.3278, 0.6982, 0.9791], ["H", "2i", 0.378, 0.0749, 0.9381], ["H", "2i", 0.3896, 0.1084, 0.709], ["O", "2i", 0.2244, 0.019, 0.5007], ["N", "2i", 0.1433, 0.8275, 0.3714], ["N", "2i", 0.2796, 0.5411, 0.2888], ["Cl", "2i", 0.4837, 0.2004, 0.2669]], "relaxed_in": "r²SCAN+rVV10", "starting_structure": "a measured one from the Crystallography Open Database"}, "ground_state": {"method": "r²SCAN+rVV10", "program": "dft", "energy_above_hull_meV_per_atom": 143, "magnetic_order": "none"}, "notes_on_the_results": {"notes": ["By Löwdin's projections, Cl's p orbital along the axis of Vzz holds 1.92 electrons, and the two across it 1.88 each on average. These counts move charge from anions to cations, so they compare only between sites with like neighbours, and to about 0.03 electron. In our tests an imbalance of under 0.2 electron followed the gradient poorly.", "Where the asymmetry is near 1, Vzz's sign and axis say little.", "The remaining notes are on the crystal's structure and ground state.", "Its volume ends 6% smaller than in the measured structure from which it began. The calculation leaves out thermal and zero-point expansion.", "In our tests on crystals of molecules, so narrow a gap in r²SCAN+rVV10 was typically 25 to 40% narrower than HSE06's, which may itself be too narrow."]}, "run_times": {"this_property": ["r²SCAN+rVV10 single point with electric field gradients (72 atoms, 72 k-points): 26 s on 16 vCPUs (AMD EPYC).", "r²SCAN+rVV10 single point (72 atoms, 72 k-points): 41 s on 16 vCPUs (AMD EPYC).", "Together these used 18 vCPU-minutes."]}}